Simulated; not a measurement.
{"formula": "BaYCuS3", "space_group": "Cmcm", "property": "lattice thermal conductivity", "of": {"temperature_K": 300}, "method": {"name": "the phonons' Boltzmann equation with three-phonon, four-phonon and isotope scattering, and wave-like tunnelling between branches, on forces from r²SCAN", "program": "The DFT code, phono3py 4.13 and FourPhonon 1.3, with our own scripts for the force constants", "known_error": "In our test of r²SCAN near 300 K on 44 crystals that are bonded in three dimensions, it lay typically 13% above single crystals' measured values and 50% above polycrystals', and one in ten was off by a factor of 2."}, "notes": ["The crystal is taken as perfectly ordered, and any mixing of its elements on one kind of site, as in a solid solution, would usually lower the conductivity, and greatly if their masses differ widely.", "The conductivity is a mean over directions, for the perfect lattice as it is at 0 K, whether or not that survives to this temperature.", "The force constants were fitted to the forces in 118 randomly displaced supercells, with Born charges found by perturbation theory with r²SCAN.", "The strongest bonds set the cubic forces' share, which says little of a loosely held atom.", "The carriers' medians are weighted by the heat that each mode carries, and that of the free path needn't be the product of the other two. These medians follow whichever modes still carry the heat, so more scattering can raise them.", "The carriers' speed along a direction is only its part that way, and the figures that name no direction are of the mean.", "Branches are counted from the lowest at each wavevector.", "The phonons' mesh has 750 wavevectors, and a listed mode's share of the heat is that of all its equivalent wavevectors together. The modes nearest Γ also stand for the longer waves that the mesh misses, so their shares, and those of the lowest frequencies, depend on the mesh.", "Tunnelling between branches is in the conductivity, and is left out of the shares of the heat and of the medians.", "The grains' walls are taken to scatter every phonon. The values by axis within one grain have the bulk crystal's tunnelling.", "An element's sites are numbered in the order in which the structure lists them.", "Wavevectors q are in the reciprocal axes of the conventional cell. After ≡ comes the shortest equivalent one.", "The remaining notes are on the crystal's structure and ground state.", "r²SCAN puts Cu's and Ag's filled d levels too high, so such a compound's gap is typically 0.6 to 1.1 eV too narrow, and can close."], "values": {"conductivity_W_per_m_K": 2.5, "conductivity_by_axis_W_per_m_K": {"a": 3.6, "b": 1.8, "c": 2.3}, "isotopically_pure_conductivity_W_per_m_K": 2.6, "conductivity_in_100_nm_grains_W_per_m_K": 1.9, "conductivity_by_axis_within_one_100_nm_grain_W_per_m_K": {"a": 2.8, "b": 1.1, "c": 1.8}, "frequency_below_which_heat_is_carried_in_100_nm_grains_cm-1": {"50%": 71, "90%": 155}, "percent_of_heat_by_the_lowest_three_branches_in_100_nm_grains": 43, "lattice_thermal_diffusivity_mm2_per_s": 1.5, "isochoric_heat_capacity_MJ_per_m3_K": 1.67, "heat_carriers": {"median_free_path_nm": 16, "median_speed_km_per_s": 2.2, "median_lifetime_ps": 8.8, "percent_of_heat_capacity_that_carries_half_the_heat": 1.6}, "heat_carriers_along_the_best_direction": {"median_speed_km_per_s": 1.9, "median_lifetime_ps": 8.1, "percent_of_heat_capacity_that_carries_half_the_heat": 1.3}, "heat_carriers_along_the_worst_direction": {"median_speed_km_per_s": 2.1, "median_lifetime_ps": 16, "percent_of_heat_capacity_that_carries_half_the_heat": 0.21}, "frequency_below_which_heat_is_carried_cm-1": {"50%": 55, "90%": 143}, "percent_of_heat_by_frequency_cm-1": {"0 to 25": 17, "25 to 50": 30, "50 to 75": 17, "75 to 100": 14, "100 to 125": 6, "125 to 150": 8, "150 to 175": 3, "175 to 200": 0, "200 to 225": 1, "over 225": 5}, "percent_of_heat_by_branch": {"1": 15, "2": 16, "3": 24, "4": 4, "5": 6, "6": 5, "7 to 36": 30}, "modes_that_carry_the_most_heat": [{"branch": 3, "at": "q = (0, 1/5, 0)", "equivalent_wavevectors": 2, "frequency_cm-1": 21, "speed_km_per_s": 4.3, "lifetime_ps": 88, "percent_of_heat": 4.1}, {"branch": 3, "at": "q = (1/15, 0, 0)", "equivalent_wavevectors": 2, "frequency_cm-1": 28, "speed_km_per_s": 5.0, "lifetime_ps": 36, "percent_of_heat": 2.7}, {"branch": 3, "at": "q = (1/15, 1/5, 0)", "equivalent_wavevectors": 4, "frequency_cm-1": 37, "speed_km_per_s": 4.8, "lifetime_ps": 17, "percent_of_heat": 2.0}, {"branch": 2, "at": "q = (1/15, 1/5, 0)", "equivalent_wavevectors": 4, "frequency_cm-1": 20, "speed_km_per_s": 2.6, "lifetime_ps": 60, "percent_of_heat": 2.0}, {"branch": 2, "at": "q = (0, 0, 1/5)", "equivalent_wavevectors": 2, "frequency_cm-1": 18, "speed_km_per_s": 2.7, "lifetime_ps": 66, "percent_of_heat": 1.8}, {"branch": 1, "at": "q = (1/15, 0, 0)", "equivalent_wavevectors": 2, "frequency_cm-1": 15, "speed_km_per_s": 2.7, "lifetime_ps": 74, "percent_of_heat": 1.6}, {"branch": 3, "at": "q = (0, 0, 1/5)", "equivalent_wavevectors": 2, "frequency_cm-1": 31, "speed_km_per_s": 3.8, "lifetime_ps": 29, "percent_of_heat": 1.6}, {"branch": 3, "at": "q = (1/15, 1/5, 1/5)", "equivalent_wavevectors": 8, "frequency_cm-1": 43, "speed_km_per_s": 3.8, "lifetime_ps": 11, "percent_of_heat": 1.5}], "heat_capacity_weighted_anharmonic_linewidth_percent_of_frequency": 2.2, "cubic_forces_at_classical_thermal_displacements_percent_of_harmonic": 19, "four_phonon_percent_of_heat_carrying_phonons_scattering": 13, "tunnelling_percent_of_conductivity": 6}, "structure": {"cell": {"a": 4.012, "b": 13.524, "c": 10.242}, "sites": [["Ba", "4c", 0, 0.256, 0.25], ["Y", "4a", 0, 0, 0], ["Cu", "4c", 0, 0.5322, 0.25], ["S", "4c", 0, 0.9347, 0.25], ["S", "8f", 0, 0.3687, 0.5644]], "relaxed_in": "r²SCAN", "starting_structure": "a calculated one from the Materials Project"}, "ground_state": {"method": "r²SCAN", "program": "dft", "energy_above_hull_meV_per_atom": 0, "magnetic_order": "none"}, "notes_on_the_results": {"notes": ["The conductivity would be 17% higher without four-phonon scattering, and 2% lower in the relaxation-time approximation.", "Our own correction for the longest sound waves, which phono3py's mesh samples poorly, gives 10% of the conductivity.", "Tunnelling isn't calculated again for the mean values without four-phonon scattering, with one isotope of each element and in grains, but is held at 0.14 W/(m K).", "By the fitted force constants, the lowest optical mode at Γ is 62 cm⁻¹, with 50% of its kinetic energy on Ba, 22% on Y, 16% on S (10% on S2) and 12% on Cu; and the lowest mode of the waves that double the cell, at the zone-boundary point q = (1, 0, 0) ≡ (0, 1, 0), is 22 cm⁻¹, moving the atoms mostly along c, with 43% of its kinetic energy on Ba, 24% on Y, 22% on S (18% on S2) and 11% on Cu. Under 40 cm⁻¹ the fit can be off by tens of cm⁻¹, and can hide a weak instability.", "A separate calculation of its harmonic spectrum, by frozen waves, found no imaginary mode at its own wavevectors."]}, "run_times": {"this_property": ["Drawing of randomly displaced supercells: 2 s on 4 vCPUs (AMD EPYC).", "r²SCAN single point, 98 runs: from 10 s (48 atoms, 6 k-points) to 49 s (60 atoms, 24 k-points) on 16 vCPUs (AMD EPYC), summing to 26 min.", "r²SCAN single point, 24 runs: from 20 s (48 atoms, 4 k-points) to 32 s (36 atoms, 2×2×2 k-mesh) on 4 vCPUs (AMD EPYC), summing to 11 min.", "r²SCAN DFPT permittivity and Born charges with their ground state (12 atoms, 81 k-points, further k-points of its own for the field's response): 39 s on 16 vCPUs (AMD EPYC).", "phono3py and FourPhonon, phonon Boltzmann transport with three-phonon scattering and randomly sampled four-phonon processes, after a fit of force constants to given forces (12 atoms, 750 three-phonon q-points): 3.7 min on 16 vCPUs (AMD EPYC).", "Together these used 8.8 vCPU-hours."]}}